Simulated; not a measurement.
{"title": "Selective deposition: binding and first reactions of Si(nPr)Cl₃ [trichloro(propyl)silane] on bare Cu(111)", "notation": "A star marks what is bound to the surface. nPr is propyl.", "series": [{"series": "Selective deposition: Si(nPr)Cl₃ [trichloro(propyl)silane] on each surface", "what_changes": "the surface"}, {"series": "Selective deposition: each inhibitor on bare Cu(111)", "what_changes": "the inhibitor"}], "method": {"slab": "The slab was cut from the bulk crystal, with 4 atomic layers. The lowest 2 are held at the bulk's places. For this record DFT relaxed all but the 32 held atoms of the slab's 64 (Cu₆₄), in a periodic cell of 10.07 by 10.07 Å at 120° (0.88 nm²) that is 27.5 Å high.", "dft": "Plane-wave PAW DFT, with a cutoff of 510 eV (around which the plane waves fade out), a 4×4 mesh of k-points shifted from Γ by 0.5 and 0.5 of a step, Gaussian smearing of 0.2 eV and a dipole correction. Each gas is one molecule in a box, at the same cutoff. Structures were converged on r²SCAN+rVV10's own forces, to 0.03 eV/Å unless a doubt says otherwise, by our optimiser, in which a learned potential only chooses the next point. Each energy is then a single point with a search for lower electronic states, magnetic ones included. The values in optB88-vdW, rev-vdW-DF2 and RPBE are such single points on r²SCAN+rVV10's structures, and not those methods' own minima or saddles. RPBE has no dispersion term, so can put a state that dispersion binds, as it does a large adsorbed molecule, far too high.", "search_for_poses": "Poses of the whole molecule were proposed by the learned potential PET-MAD-S 1.6.0 and another learned potential, from 240 starts and by brief heating. DFT relaxed 6 of the lowest. The bound state is the lowest that stayed whole, of those and of the reactions' own starts, and a lower one may exist.", "search_for_reactions": "The sorts of reaction were chosen by rule, from the molecule's groups and the face's sites. Each was searched with the potential PET-MAD (PET-MAD-S 1.6, learned from r²SCAN without spin), with D3(BJ) added, from many docked starts at a few sites of each kind and from the lowest poses, by climbing from half-made bonds and by driving them. DFT followed the likeliest paths of the likeliest sorts, going by their tops and by how firmly their products are held. A product is its own path's, and a lower one may lie at another site. A saddle has a negative curvature in DFT, and was followed down on both sides. No barrier was searched for between the gas, the bound state and a path's own start. A lower path, or another reaction altogether, may exist.", "warnings": "The optimiser's points go through the program's interface for dynamics, which can warn of a trajectory's energy whenever the search jumps to an unrelated structure. A real change of electronic state at a given structure shows against its single point, and is then listed as a doubt.", "states": "All of these are r²SCAN+rVV10's, unless a key names another method. An atom's number is its place in the cell, and a bonded neighbour is any atom within about 1.3 times the sum of the covalent radii, which at a saddle can be a mere contact. Energies count from the surface before the step, with any arriving gas far away. An imaginary wavenumber is from DFT's curvature along a direction that the optimiser's model gave, so its size is a lower limit. Where a molecule has no bound empty level, its LUMO is a state of its box. A d band's centre is taken from 10 eV below the Fermi level to 5 eV above. The dipole is the whole cell's, and is positive where its positive end is on top. Lists of vibrations hold the other atoms still, and so can give a smaller imaginary one. Positions are those of the molecule and the atoms that hold it, with the vacuum along +z."}, "known_errors": ["This method's transition states missed our check against measurements: r²SCAN+rVV10 put 18 of 19, mostly of small molecules on silicon and metals, lower against the gas than experiments do, and was off by 0.38 eV on average (76% of their mean size, or 3.7 decades in a rate at 250 °C), and rev-vdW-DF2 by 0.30 eV (59%). A second check judged r²SCAN+rVV10's mean errors by pass marks that we fixed beforehand. Its measurements are mostly of small molecules, and its desorptions mostly of weakly bound ones, near 200 K. The 55 free-energy barriers to desorption from metals were 22% off, mostly too high, which passes, but is no better than guessing one value for all (rev-vdW-DF2 was 30% off, mostly too low, and misses). Without Au and Ag r²SCAN+rVV10's error is 32%, which would miss. The 31 on bare oxides and graphite were 18% off, which passes (rev-vdW-DF2 was 29% off, and misses). The 20 prefactors of desorption were 1.5 decades off, mostly too high, which only just passes, but is no better than guessing one value for all. The 16 free-energy barriers to a first reaction on metals were 26% off, mostly too low, which misses (rev-vdW-DF2 was 26% off, mostly too low, and misses). The 14 free-energy barriers to a layer's decomposition on metals were 51% off, mostly too high, which misses, and is no better than guessing one value for all (rev-vdW-DF2 was 50% off, and misses). The worst was four times too high, in a perfect layer that left its fragments no free site, and 3 more layers gave no value. The 10 chances that a precursor reacts at a collision were 4.2 decades off, too high in 8, which misses, and is no better than guessing one value for all (rev-vdW-DF2 was 4.0 decades off, too high in 8, and misses). About half of those references are our estimates from the dose that saturates a face, whereas the calculation is for its best site. The 12 chances that H₂ or CH₄ reacts at a collision with a metal were 1.6 decades off, too high in 12, which passes (rev-vdW-DF2 was 1.0 decades off, too high in 10, and passes). The 43 full layers' densities were 27% off, which misses. On metals the outcome was right for 42 of 43 molecules that react on heating, and 18 of 27 that leave whole, which misses. Another 5 of its slowest cases hadn't ended. No rate was checked for a precursor of Mo, Ru or Hf, on a native oxide, or for any precursor on a layer.", "In r²SCAN+rVV10, 39 bound states moved by 0.02 eV on average (1% of the binding), and by 0.2 eV at most. The tops of 34 fastest reactions moved by 0.11 eV (11% of the barrier): four were lower by 0.1 to 0.5 eV, and three were higher, the worst by 0.8 and 1.2 eV. Once a slower reaction's top fell by 0.5 eV, which made it the fastest. Both searches share their potentials and their rules for sites, so they can miss the same path.", "Outside the rates, energies are electronic ones, extrapolated to no smearing, with no zero-point, thermal or entropy terms and no spin–orbit coupling. They hold for this slab and coverage, and the slab's size wasn't varied for this case.", "The face is one ideal slab, without steps, defects or impurities other than any that its description names, and it carries one such molecule in each cell.", "These are calculated steps on ideal slabs, and no forecast of whether or where a film grows, even where the methods agree. A rule that we built on such steps called 22 of 50 published cases of selective deposition rightly (44%), where always saying “no selectivity” gets 25."], "binding": {"value": {"quantity": "adsorption energy, which is negative where it binds. With its sign turned it's the barrier to desorption, if none lies in the way of adsorption", "eV": {"r²SCAN+rVV10": -0.75, "optB88-vdW": -0.75, "rev-vdW-DF2": -0.57, "RPBE": 0.52}, "agreement": "The slab's 3 methods with dispersion agree on the sign, and span 0.18 eV, or 24% of r²SCAN+rVV10's value. RPBE, without dispersion, has the opposite sign to r²SCAN+rVV10."}, "relaxed_poses_above_the_lowest_in_r²SCAN+rVV10_eV": "0.00 (it reacted), 0.06 (it reacted), 0.06 (it reacted), 0.78, 0.79, 0.80. These are the relaxations' own energies, before any search for a lower magnetic state.", "held_by": "no bond or hydrogen bond, going by distances", "shortest_distances_Å": {"its Cl to the face's Cu": 2.97}, "states": {"the surface alone": {"bonded_neighbours_Å": {"Cu58": "9 Cu at 2.50 to 2.52", "Cu63": "9 Cu at 2.50 to 2.52"}, "bader_charges_e": {"Cu58": -0.03, "Cu63": -0.03}, "work_function_eV": 4.93, "d_band_centres_from_the_fermi_level_eV": {"Cu58": -2.64, "Cu63": -2.64}, "dipole_e_Å": 0.0}, "the free molecule": {"bonded_neighbours_Å": {"H74": "C68 1.10", "Cl76": "Si65 2.04", "Cl77": "Si65 2.04"}, "bader_charges_e": {"H74": 0.02, "Cl76": -0.78, "Cl77": -0.78}, "homo_lumo_gap_eV": {"r²SCAN+rVV10": 7.27}}, "the bound molecule": {"bonded_neighbours_Å": {"Cu58": "9 Cu at 2.51 to 2.53", "Cu63": "9 Cu at 2.49 to 2.52", "H74": "C68 1.10", "Cl76": "Si65 2.05", "Cl77": "Si65 2.06"}, "bader_charges_e": {"Cu58": 0.03, "Cu63": -0.04, "H74": 0.02, "Cl76": -0.78, "Cl77": -0.78, "sum over the atoms from the gas": -0.06}, "work_function_eV": 4.49, "dipole_e_Å": 0.22}}, "vibrations": {"method": "r²SCAN+rVV10, harmonic, with imaginary wavenumbers written as negative", "moving_atoms": "C3H7Cl3Si", "zero_point_energy_less_the_reactants_eV": -0.02, "wavenumbers_per_cm": [3090, 3057, 3033, 3021, 2980, 2969, 2927, 1484, 1473, 1465, 1406, 1391, 1354, 1323, 1220, 1214, 1074, 1042, 1005, 906, 797, 755, 684, 572, 552, 464, 329, 283, 254, 225, 200, 166, 159, 103, 85, 71, 50, 38, 30, 16, 14, 3]}, "positions_Å": "Cu58 -1.27 -0.72 12.16; Cu63 -0.01 1.46 12.12; Si65 -1.29 0.65 16.01; C66 2.87 1.24 15.65; C67 1.55 0.49 15.78; C68 0.34 1.43 15.64; H69 2.98 1.97 16.45; H70 2.91 1.78 14.70; H71 3.72 0.56 15.68; H72 1.48 -0.28 14.99; H73 1.51 -0.04 16.73; H74 0.30 1.85 14.62; H75 0.44 2.29 16.32; Cl76 -2.84 1.83 15.36; Cl77 -1.47 -1.18 15.09; Cl78 -1.52 0.34 18.01"}, "reactions": [{"sort": "scission of its Si–Cl bond", "equation": "Si(nPr)Cl₃ → Si(nPr)Cl₂* + Cl*", "reacting_bonds": {"where_the_path's_search_began": "with only the ligand brought to a Cu atom bonded to nine Cu", "bonds_to_break": ["Si65–Cl77"], "pairs_that_the_search_drew_together": ["Cl77–Cu49"]}, "outcome": "One saddle was found on the path.", "values": [{"quantity": "barrier, from the bound molecule to the highest saddle", "eV": {"r²SCAN+rVV10": 0.87, "optB88-vdW": 0.97, "rev-vdW-DF2": 0.9, "RPBE": 1.36}, "agreement": "The slab's 3 methods with dispersion span 0.10 eV, or 11% of r²SCAN+rVV10's value."}, {"quantity": "energy of the highest saddle, from the reactants apart", "eV": {"r²SCAN+rVV10": 0.11, "optB88-vdW": 0.23, "rev-vdW-DF2": 0.33, "RPBE": 1.88}, "agreement": "The slab's 3 methods with dispersion agree on the sign, and span 0.22 eV, or 200% of r²SCAN+rVV10's value. RPBE, without dispersion, has the same sign as r²SCAN+rVV10."}, {"quantity": "reaction energy with all the products on the surface, from the reactants apart", "eV": {"r²SCAN+rVV10": -1.54, "optB88-vdW": -1.13, "rev-vdW-DF2": -1.05, "RPBE": 0.59}, "agreement": "The slab's 3 methods with dispersion agree on the sign, and span 0.49 eV, or 32% of r²SCAN+rVV10's value. RPBE, without dispersion, has the opposite sign to r²SCAN+rVV10."}], "notes": ["In the potential, 2 of the 28 paths that were found reached the product with no saddle."], "states": [{"state": "the path's start", "is": "a minimum", "energy_eV": -0.75, "lengths_Å": {"Si65–Cl77": 2.06, "Cl77–Cu49": 2.97}, "bonded_neighbours_Å": {"Cu49": "9 Cu at 2.51 to 2.53", "Si65": "C68 1.84, Cl78 2.04, Cl76 2.05, Cl77 2.06", "Cl77": "Si65 2.06"}, "bader_charges_e": {"Cu49": 0.03, "Si65": 2.96, "Cl77": -0.78, "sum over the atoms from the gas": -0.06}, "work_function_eV": 4.47, "dipole_e_Å": 0.23}, {"state": "the saddle", "is": "a saddle", "energy_eV": 0.11, "lengths_Å": {"Si65–Cl77": 2.22, "Cl77–Cu49": 2.85}, "imaginary_wavenumber_per_cm": 154, "bonded_neighbours_Å": {"Cu49": "9 Cu at 2.48 to 2.58, Si65 2.84", "Si65": "C68 1.87, Cl78 2.08, Cl76 2.15, Cl77 2.22, Cu49 2.84", "Cl77": "Si65 2.22, Cu61 2.54"}, "bader_charges_e": {"Cu49": -0.07, "Si65": 2.58, "Cl77": -0.7, "sum over the atoms from the gas": -0.25}, "work_function_eV": 4.59, "dipole_e_Å": 0.17, "other_bonds_since_the_reactants": "Cu53–Cl76 and Cu61–Cl77 formed"}, {"state": "the path's end", "is": "a minimum", "energy_eV": -1.54, "lengths_Å": {"Si65–Cl77": 5.43, "Cl77–Cu49": 3.48}, "bonded_neighbours_Å": {"Cu49": "9 Cu at 2.47 to 2.54", "Si65": "C68 1.88, Cl78 2.12, Cl76 2.13, Cu52 2.28, Cu53 2.78, Cu56 2.83", "Cl77": "Cu50 2.36, Cu61 2.37, Cu62 2.38"}, "bader_charges_e": {"Cu49": 0.02, "Si65": 2.04, "Cl77": -0.56, "sum over the atoms from the gas": -0.68}, "work_function_eV": 4.66, "dipole_e_Å": 0.15, "other_bonds_since_the_reactants": "Cu50–Cl77, Cu52–Si65, Cu53–Si65, Cu56–Si65, Cu61–Cl77 and Cu62–Cl77 formed"}], "vibrations_at_its_top": {"method": "r²SCAN+rVV10, harmonic, with imaginary wavenumbers written as negative", "moving_atoms": "C3H7Cl3CuSi", "zero_point_energy_less_the_reactants_eV": -0.05, "wavenumbers_per_cm": [3091, 3065, 3037, 3020, 2985, 2958, 2888, 1483, 1475, 1453, 1407, 1392, 1345, 1313, 1218, 1199, 1076, 1043, 995, 908, 796, 719, 681, 472, 440, 359, 276, 263, 255, 217, 206, 190, 171, 166, 133, 128, 109, 97, 71, 64, 51, 24, 21, 19, -152]}, "positions_Å": {"the saddle": "Cu49 0.02 5.79 12.20; Cu53 2.51 5.82 12.20; Cu61 -2.54 5.81 12.16; Si65 0.38 5.60 15.02; C66 -1.14 1.69 15.67; C67 -1.15 3.19 15.41; C68 0.26 3.76 15.35; H69 -0.68 1.45 16.62; H70 -0.58 1.16 14.88; H71 -2.16 1.28 15.67; H72 -1.67 3.39 14.46; H73 -1.73 3.70 16.18; H74 0.86 3.24 14.59; H75 0.78 3.63 16.31; Cl76 2.45 6.06 14.70; Cl77 -1.61 6.41 14.45; Cl78 0.28 6.53 16.87", "the path's end": "Cu49 0.00 5.81 12.10; Cu50 -1.22 8.03 12.18; Cu52 1.26 3.65 12.13; Cu53 2.50 5.82 12.20; Cu56 3.77 3.63 12.22; Cu61 -2.53 5.77 12.18; Cu62 -3.83 8.02 12.19; Si65 1.88 4.08 14.28; C66 -1.76 2.71 15.95; C67 -0.77 3.68 15.33; C68 0.68 3.20 15.42; H69 -1.54 2.53 17.00; H70 -1.72 1.75 15.43; H71 -2.78 3.09 15.87; H72 -1.05 3.83 14.27; H73 -0.86 4.68 15.79; H74 0.74 2.14 15.16; H75 1.06 3.31 16.45; Cl76 3.78 3.34 14.91; Cl77 -2.50 7.27 14.02; Cl78 1.93 6.08 14.99"}}, {"sort": "a reaction in which its Si–Cl bond parts", "equation": "Si(nPr)Cl₃ → SiC₃H₇Cl₂* + Cl*", "reacting_bonds": {"where_the_path's_search_began": "as in a pose that reacted while it was relaxed", "bonds_to_break": ["Si65–Cl77"], "pairs_that_the_search_drew_together": ["Cl77–Cu54", "Si65–Cu56"]}, "outcome": "One saddle was found on the path.", "values": [{"quantity": "barrier, from the bound molecule to the highest saddle", "eV": {"r²SCAN+rVV10": 1.01, "optB88-vdW": 1.06, "rev-vdW-DF2": 1.0, "RPBE": 1.31}, "agreement": "The slab's 3 methods with dispersion span 0.06 eV, or 6% of r²SCAN+rVV10's value."}, {"quantity": "energy of the highest saddle, from the reactants apart", "eV": {"r²SCAN+rVV10": 0.26, "optB88-vdW": 0.31, "rev-vdW-DF2": 0.44, "RPBE": 1.83}, "agreement": "The slab's 3 methods with dispersion agree on the sign, and span 0.18 eV, or 69% of r²SCAN+rVV10's value. RPBE, without dispersion, has the same sign as r²SCAN+rVV10."}, {"quantity": "reaction energy with all the products on the surface, from the reactants apart", "eV": {"r²SCAN+rVV10": -1.48, "optB88-vdW": -1.04, "rev-vdW-DF2": -0.98, "RPBE": 0.68}, "agreement": "The slab's 3 methods with dispersion agree on the sign, and span 0.50 eV, or 34% of r²SCAN+rVV10's value. RPBE, without dispersion, has the opposite sign to r²SCAN+rVV10."}], "notes": ["Where two minima follow each other on the path, the saddle between them wasn't located. They can differ in conformation or in bonding."], "states": [{"state": "the saddle", "is": "a saddle", "energy_eV": 0.26, "lengths_Å": {"Si65–Cl77": 2.19, "Cl77–Cu54": 2.59, "Si65–Cu56": 3.76}, "imaginary_wavenumber_per_cm": 172, "bonded_neighbours_Å": {"Cu54": "9 Cu at 2.50 to 2.56, Cl77 2.59", "Cu56": "9 Cu at 2.50 to 2.54, Cl78 2.50", "Si65": "C68 1.86, Cl76 2.05, Cl78 2.16, Cl77 2.19", "Cl77": "Si65 2.19, Cu54 2.59"}, "bader_charges_e": {"Cu54": 0.07, "Cu56": 0.1, "Si65": 2.65, "Cl77": -0.72, "sum over the atoms from the gas": -0.22}, "work_function_eV": 4.29, "dipole_e_Å": 0.32, "other_bonds_since_the_reactants": "Cu56–Cl78 formed"}, {"state": "the path's end", "is": "a minimum", "energy_eV": -1.48, "lengths_Å": {"Si65–Cl77": 3.85, "Cl77–Cu54": 2.4, "Si65–Cu56": 2.58}, "bonded_neighbours_Å": {"Cu54": "Cl77 2.40, 9 Cu at 2.49 to 2.62", "Cu56": "9 Cu at 2.46 to 2.55, Si65 2.58", "Si65": "C68 1.88, Cl76 2.13, Cl78 2.15, Cu53 2.33, Cu56 2.58, Cu52 2.83", "Cl77": "Cu50 2.32, Cu54 2.40, Cu49 2.41"}, "bader_charges_e": {"Cu54": 0.13, "Cu56": 0.06, "Si65": 1.98, "Cl77": -0.56, "sum over the atoms from the gas": -0.72}, "work_function_eV": 4.62, "dipole_e_Å": 0.17, "other_bonds_since_the_reactants": "Cu49–Cl77, Cu50–Cl77, Cu52–Si65 and Cu53–Si65 formed"}]}], "other_sorts_that_were_searched": [{"sort": "scission of one of its C–H bonds", "equation": "Si(nPr)Cl₃ → C₃H₆Cl₃Si* + H*, by C–H scission", "outcome": "The potential ranked it behind those above, so DFT didn't follow it."}], "rates": {"about": "Rates are by transition-state theory, from each named method's energies on r²SCAN+rVV10's structures, with a value for each temperature. The spread is the range of the methods' logarithms. rev-vdW-DF2 and optB88-vdW are close kin, so their agreement shows little. Gases are ideal, with their translation, rigid rotation, symmetry number and spin. Calculated vibrations are r²SCAN+rVV10's harmonic ones, of the whole molecule and of the surface's light atoms that it engages. A small imaginary one counts as real, and any under 50 cm⁻¹ is raised to that. Estimated vibrations come from a rule of ours, which turns a gas's rigid motions into soft vibrations and is fitted to calculated ones, so their prefactors are only typical ones. On 919 calculated states, most of them outside that fit, it misses the free energy's thermal part by 12% on average (about 13-fold in a rate at 280 °C), and by far more with bulky ligands, so it's shifted to match a like calculated state where there is one. Every site is taken to cover 0.2 nm², to match the calculated one, to ignore its neighbours and to trap each molecule that strikes it while it's empty. Desorption follows from that by detailed balance. “At once” marks a constant over kT/h, about 10¹³ s⁻¹, where this theory fails and no spread is given. A reaction's rate is how fast an unreacted site is converted for good, if that were its only reaction. A product can fall back until its by-product leaves, or until a further step uses it up, which is assumed to take a second. Only the time that a site spends unreacted is counted, so a rate can exceed that step's. The rate includes the wait for a molecule, so it can't exceed the collisions, and methods that all reach that limit may still differ on the barrier. Tunnelling, other conformers and a weakly bound molecule's free gliding are left out, so the spread isn't the whole error. These are single steps on an ideal face, and not rates of growth.", "celsius": [150, 250, 350, 450], "gas_pressure_Pa": 10, "log10_collisions_with_a_site_per_second": [4.3, 4.2, 4.2, 4.2], "the_whole_molecule": {"vibrations": "calculated", "entropy_of_adsorption_J_per_mol_K_at_250_C_and_1_bar": -174, "desorption": {"log10_prefactor_per_second_at_250_C": 17.1, "arrhenius_activation_energy_eV_at_250_C": {"r²SCAN+rVV10": 0.67, "rev-vdW-DF2": 0.48, "optB88-vdW": 0.66}, "log10_rate_constant_per_second": {"r²SCAN+rVV10": [9.1, 10.7, 11.7, 12.4], "rev-vdW-DF2": [11.3, 12.5, "at once", "at once"], "optB88-vdW": [9.2, 10.7, 11.8, 12.5], "spread": [2.2, 1.8, null, null]}}, "log10_share_of_sites_taken_if_it_did_not_react": {"r²SCAN+rVV10": [-4.8, -6.4, -7.5, -8.2], "rev-vdW-DF2": [-7.0, -8.2, -9.0, -9.5], "optB88-vdW": [-4.9, -6.5, -7.6, -8.3], "spread": [2.2, 1.8, 1.5, 1.3]}}, "reactions": [{"equation": "Si(nPr)Cl₃ → Si(nPr)Cl₂* + Cl*", "note": "By r²SCAN+rVV10 at 450 °C its product mostly falls back, so its rate rests on the assumed further step, and would be higher if that is quicker, as when its parts move apart on the metal or one of them desorbs.", "vibrations": "calculated", "over_its_transition_state_from_the_bound_molecule": {"log10_prefactor_per_second_at_250_C": 12.4, "arrhenius_activation_energy_eV_at_250_C": {"r²SCAN+rVV10": 0.85, "rev-vdW-DF2": 0.88, "optB88-vdW": 0.96}, "log10_rate_constant_per_second": {"r²SCAN+rVV10": [2.3, 4.2, 5.5, 6.5], "rev-vdW-DF2": [1.9, 3.9, 5.3, 6.3], "optB88-vdW": [1.1, 3.2, 4.7, 5.8], "spread": [1.2, 1.0, 0.8, 0.7]}}, "log10_reverse_rate_constant_per_second": {"r²SCAN+rVV10": [-7.6, -3.9, -1.3, 0.6], "rev-vdW-DF2": [-4.4, -1.2, 0.9, 2.5], "optB88-vdW": [-4.0, -0.9, 1.2, 2.7], "spread": [3.6, 3.0, 2.5, 2.1]}, "log10_rate_of_first_reaching_its_product_per_site_per_second": {"r²SCAN+rVV10": [-2.6, -2.2, -1.9, -1.7], "rev-vdW-DF2": [-5.1, -4.3, -3.7, -3.2], "optB88-vdW": [-3.9, -3.3, -2.8, -2.5], "spread": [2.5, 2.1, 1.8, 1.5]}, "log10_rate_per_site_per_second_if_it_were_the_only_reaction": {"r²SCAN+rVV10": [-2.6, -2.2, -2.0, -2.4], "rev-vdW-DF2": [-5.1, -4.3, -4.7, -5.7], "optB88-vdW": [-3.9, -3.3, -4.0, -5.2], "spread": [2.5, 2.1, 2.7, 3.3]}}, {"equation": "Si(nPr)Cl₃ → SiC₃H₇Cl₂* + Cl*", "vibrations": "calculated and estimated", "over_its_transition_state_from_the_bound_molecule": {"log10_prefactor_per_second_at_250_C": 12.8, "log10_rate_constant_per_second": {"r²SCAN+rVV10": [0.8, 3.1, 4.6, 5.8], "rev-vdW-DF2": [0.9, 3.2, 4.7, 5.8], "optB88-vdW": [0.3, 2.7, 4.3, 5.5], "spread": [0.6, 0.5, 0.4, 0.3]}}, "log10_rate_per_site_per_second_if_it_were_the_only_reaction": {"r²SCAN+rVV10": [-4.1, -3.4, -2.9, -2.9], "rev-vdW-DF2": [-6.2, -5.1, -5.2, -6.2], "optB88-vdW": [-4.7, -3.9, -4.7, -5.8], "spread": [2.1, 1.7, 2.3, 3.3]}}]}, "run_times": ["placing of the adsorbate's starts, by geometry alone: 3 s on 4 vCPUs (AMD EPYC).", "relaxations with a learned potential, and not DFT, 2 runs (78 atoms): 1 to 29 s each on one shared H100.", "anneals by molecular dynamics, and relaxations with a learned potential, and not DFT, 3 runs (78 atoms): 15 to 73 s each on one shared H100.", "search for poses with the learned potential PET-MAD-S 1.6.0 and D3 (78 atoms): 800 s on 16 vCPUs (AMD EPYC).", "r²SCAN+rVV10 relaxation, with the learned potential PET-MAD choosing the steps, 9 runs (64 to 78 atoms): 88 to 877 s each on 16 vCPUs (AMD EPYC, Intel Xeon).", "r²SCAN+rVV10 single point, with a search for lower electronic states, 11 runs (64 to 78 atoms): 512 to 1,926 s each on 16 vCPUs (AMD EPYC, Intel Xeon).", "r²SCAN+rVV10 relaxation of a molecule in the DFT code, with the learned potential PET-MAD choosing the steps (14 atoms): 34 s on 8 vCPUs (AMD EPYC).", "r²SCAN+rVV10 single point of a molecule in the DFT code, with a search for lower electronic states (14 atoms): 37 s on 8 vCPUs (AMD EPYC).", "search for the step's paths with the learned potential PET-MAD and D3(BJ), 2 runs (78 atoms): 1,321 to 3,157 s each on 16 vCPUs (AMD EPYC, Intel Xeon).", "r²SCAN+rVV10 search for saddles and their ends in the DFT code, with the learned potential PET-MAD choosing the steps, 2 runs (78 atoms): 5,167 to 9,837 s each on 16 vCPUs (AMD EPYC).", "rev-vdW-DF2 single point of a molecule in the DFT code, with a search for lower electronic states (14 atoms): 22 s on 8 vCPUs (AMD EPYC).", "optB88-vdW single point of a molecule in the DFT code, with a search for lower electronic states (14 atoms): 38 s on 8 vCPUs (AMD EPYC).", "RPBE single point of a molecule in the DFT code, with a search for lower electronic states (14 atoms): 14 s on 8 vCPUs (AMD EPYC).", "rev-vdW-DF2 single point, with a search for lower electronic states, 2 runs (64 to 78 atoms): 217 to 577 s each on 16 vCPUs (AMD EPYC).", "optB88-vdW single point, with a search for lower electronic states, 2 runs (64 to 78 atoms): 224 to 495 s each on 16 vCPUs (AMD EPYC, Intel Xeon).", "RPBE single point, with a search for lower electronic states, 2 runs (64 to 78 atoms): 202 to 473 s each on 16 vCPUs (AMD EPYC).", "rev-vdW-DF2 single points on 3 structures in the DFT code, with a search for lower electronic states, 2 runs (78 atoms): 1,563 to 2,001 s each on 16 vCPUs (AMD EPYC).", "optB88-vdW single points on 3 structures in the DFT code, with a search for lower electronic states, 2 runs (78 atoms): 1,766 to 2,084 s each on 16 vCPUs (AMD EPYC, Intel Xeon).", "RPBE single points on 3 structures in the DFT code, with a search for lower electronic states, 2 runs (78 atoms): 1,590 to 1,767 s each on 16 vCPUs (AMD EPYC, Intel Xeon).", "r²SCAN+rVV10 force constants by finite differences in the DFT code, 8 runs (64 to 78 atoms): 291 to 5,481 s each on 16 vCPUs (AMD EPYC, Intel Xeon).", "r²SCAN+rVV10 force constants by finite differences in the DFT code (14 atoms): 553 s on 8 vCPUs (AMD EPYC)."]}